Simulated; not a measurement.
{"formula": "Ba2CaMnV2F14", "space_group": "C2/c", "property": "relaxed structure and formation energy", "method": {"name": "r²SCAN+U (U = 1.7 eV on Mn and 1 eV on V)", "program": "dft", "known_error": "On oxides and halides with a U in our tests, it missed measured formation enthalpies by 0.03 eV per atom and volumes by 1% on average. Its competing phases and elements may have used any of our builds. Put on one zero, their energies agreed within 0.13 meV per atom in nine of ten, but about one magnetic run in fifty ended in another state."}, "notes": ["A learned potential took the relaxation's first steps, and DFT finished it. No distortion of lower symmetry was looked for, except any that an order of spins or orbitals brings, so the crystal may be unstable against one.", "The hull is built from a list of measured and predicted phases of these elements, in the same method. Most of those were relaxed by a learned potential and then loosely by DFT, which in a few left the potential's cell as it was.", "The energies of the metals with a U, and of O₂, F₂ and Cl₂, each have a shift that is fitted to measured formation enthalpies.", "In our tests on fluorides of Cr and Co, the method favoured the metal's higher valence by about 0.2 eV per metal atom, which bears on the energy above the hull.", "A label such as F1 counts that element's sites, in the structure's order.", "The formation energy is relative to bcc Ba, fcc Ca, Mn's fitted energy, V's fitted energy and F₂'s fitted energy.", "Our list of phases has no other structure of this formula, so none was compared.", "The relaxed crystal is itself among the listed phases, one from the Materials Project.", "Its gap is called direct or indirect in the zone of the magnetic cell, which is twice as large as the crystal's primitive cell and folds its bands.", "In our tests on five chlorides and bromides, the gap in r²SCAN with a U was up to 1.5 eV too narrow. We have tested no fluoride, whose gap may be several eV too narrow.", "r²SCAN+U can choose the wrong magnetic order, or give one to a crystal that really has none."], "caution": "Some of these results are doubtful; see the notes after them.", "values": {"formation_energy_eV_per_atom": -3.662, "energy_above_hull_meV_per_atom": 0, "band_gap_eV": 1.86, "gap_is_direct": true, "least_direct_gap_eV": 1.86, "density_g_per_cm3": 4.41, "volume_Å3_per_atom": 13.9, "magnetic_order": "antiferromagnetic", "kind_of_order_is_decided_in_this_method": true, "net_moment_μB_per_formula_unit": 0.0, "dimensions_of_bonding": 3, "is_polar": false, "nearest_neighbours_Å": {"V–F": 1.89, "Mn–F": 2.05, "Ca–F": 2.23, "Ba–F": 2.68}, "neighbours": {"Ba": "12 F at 2.68 to 3.33 Å [distorted BaF₁₂ anticuboctahedron; 2 more F at 3.91 to 4.01 Å]", "Ca": "8 F at 2.23 to 2.55 Å", "Mn": "6 F (2 at 2.05, 2 at 2.10 and 2 at 2.23 Å) [MnF₆ octahedron, angles 83 to 97°]", "V": "6 F at 1.89 to 2.00 Å [VF₆ octahedron, angles 85 to 97°]", "F1": "1 V at 1.91 Å, 1 Ca at 2.34 Å and 1 Ba at 2.68 Å", "F2": "1 Mn at 2.05 Å, 1 Ca at 2.23 Å and 1 Ba at 2.68 Å", "F3": "1 V at 1.99 Å, 1 Mn at 2.10 Å (V–F–Mn 130°) and 1 Ba at 2.74 Å", "F4": "1 V at 1.91 Å, 1 Ca at 2.37 Å and 2 Ba at 3.09 and 3.11 Å", "F5": "1 V at 1.95 Å, 1 Mn at 2.23 Å (V–F–Mn 124°) and 2 Ba at 2.88 and 2.99 Å", "F6": "1 V at 2.00 Å, 1 Ca at 2.55 Å and 2 Ba at 2.74 and 2.82 Å", "F7": "1 V at 1.89 Å and 3 Ba (1 at 2.80, 1 at 2.91 and 1 at 3.33 Å)"}, "shortest_distances_of_other_pairs_Å": {"Ca–V": 3.44, "Ba–V": 3.57, "Mn–V": 3.69, "Ca–Mn": 3.76}, "lowest_mixture_of_other_formulas": [{"formula": "BaVF5", "space_group": "P2_12_12_1", "share_of_atoms": 0.7, "formation_energy_eV_per_atom": -3.684, "structure_is_by_analogy": true}, {"formula": "CaF2", "space_group": "Fm-3m", "share_of_atoms": 0.15, "formation_energy_eV_per_atom": -4.259, "structure_is_from": "the Materials Project"}, {"formula": "MnF2", "space_group": "P4_2/mnm", "share_of_atoms": 0.15, "formation_energy_eV_per_atom": -2.953, "structure_is_from": "the Materials Project"}], "energy_above_that_mixture_meV_per_atom": -2}, "structure": {"cell": {"a": 13.743, "b": 5.392, "c": 15.009, "beta": 91.88}, "sites": [["Ba", "8f", 0.1908, 0.4579, 0.1221], ["Ca", "4e", 0, 0.9458, 0.25], ["Mn", "4a", 0, 0, 0], ["V", "8f", 0.1207, 0.4983, 0.876], ["F", "8f", 0.009, 0.4003, 0.6562], ["F", "8f", 0.0567, 0.0968, 0.1235], ["F", "8f", 0.0867, 0.3182, 0.4855], ["F", "8f", 0.1253, 0.2223, 0.2981], ["F", "8f", 0.1292, 0.2045, 0.9522], ["F", "8f", 0.1611, 0.2806, 0.7754], ["F", "8f", 0.2476, 0.0528, 0.5881]], "relaxed_in": "r²SCAN+U (U = 1.7 eV on Mn and 1 eV on V)", "before_relaxation": {"source": "a calculated one from the Materials Project", "space_group": "C2/c", "cell": {"a": 13.751, "b": 5.394, "c": 14.995, "beta": 91.77}, "sites": [["Ba", "8f", 0.192, 0.4576, 0.1215], ["Ca", "4e", 0, 0.9444, 0.25], ["Mn", "4a", 0, 0, 0], ["V", "8f", 0.1203, 0.4986, 0.8759], ["F", "8f", 0.0099, 0.4048, 0.6566], ["F", "8f", 0.0569, 0.0928, 0.1226], ["F", "8f", 0.0861, 0.3171, 0.4851], ["F", "8f", 0.1262, 0.221, 0.2974], ["F", "8f", 0.1279, 0.2038, 0.9522], ["F", "8f", 0.1606, 0.2807, 0.7755], ["F", "8f", 0.2478, 0.0523, 0.5871]]}}, "notes_on_the_results": {"notes": ["Through its 12 F, Ba shares faces with 1 Ba and 2 V, edges with 3 Ba, 3 Ca, 1 Mn and 2 V, and corners with 2 Ba, 2 Mn and 1 V. Through its 8 F, Ca shares edges with 6 Ba and 2 V, and corners with 2 Mn and 2 V. Through its 6 F, Mn shares edges with 2 Ba, and corners with 4 Ba, 2 Ca and 4 V. Through its 6 F, V shares faces with 2 Ba, edges with 2 Ba and 1 Ca, and corners with 1 Ba, 1 Ca and 2 Mn.", "Occupations of the d shells' natural orbitals, out of 1 for each spin, with U = 1.7 eV on Mn and 1 eV on V: Mn, majority 1.00 × 3, 0.99 × 2 and minority 0.08, 0.06, 0.03, 0.02 × 2; V, majority 0.99 × 2, 0.23, 0.18, 0.12 and minority 0.19, 0.17, 0.10, 0.07 × 2.", "The electrons with a U may settle in several states, and this is the lowest that a search found in this cell."]}, "run_times": {"relaxation_and_ground_state": ["The learned potential PET-OMat, first guess at the structure, which DFT may not use (40 atoms): 12 s on 4 vCPUs (AMD EPYC).", "r²SCAN+U single point, 29 runs (spin-polarised): from 17 s (80 atoms, 6 k-points, light settings) to 2.5 min (80 atoms, 48 k-points) on 16 vCPUs (AMD EPYC), summing to 22 min.", "r²SCAN+U search for the lowest filling of the orbitals (40 atoms, 9 k-points, spin-polarised, light settings): 38 min on 4 vCPUs (AMD EPYC).", "r²SCAN+U search for the lowest filling of the orbitals (80 atoms, 4 k-points, spin-polarised, light settings): 4.7 min on 16 vCPUs (AMD EPYC).", "r²SCAN+U relaxation (40 atoms, 24 k-points, spin-polarised, 15 steps): 1.7 min on 16 vCPUs (AMD EPYC).", "r²SCAN+U single point with band energies, 2 runs (80 atoms, 48 k-points, spin-polarised): 3.1 min (bands at 51 k-points) and 4.0 min (bands at 63 k-points) on 16 vCPUs (AMD EPYC).", "Together these used 12 vCPU-hours."]}}